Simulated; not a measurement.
{"formula": "CaPtPb", "space_group": "Pnma", "property": "Bader charges", "method": {"name": "r²SCAN, with Bader's analysis of the density", "program": "our DFT code", "known_error": "In our tests on over 100 crystals, our DFT code's and VASP's mean charges of an element differed by 0.01 e in the median, and by about 0.3 e at most, in perchlorates, where our DFT code's match a calculation with all the electrons."}, "notes": ["A Bader charge is not an oxidation state: in a salt it's usually smaller, and in an alloy it also counts how the atoms share the space.", "Our own script averages the atoms' charges, and gives any maximum of the density on a bond between two like atoms of a non-metal or metalloid to those atoms.", "Electrons between the atoms, as in an electride, count as an atom's unless the density has a maximum there.", "The values leave out spin–orbit coupling."], "values": {"mean_charges_e": {"Ca": 1.42, "Pt": -1.43, "Pb": 0.01}, "mean_basin_volumes_Å3": {"Ca": 14.1, "Pt": 30.3, "Pb": 26.3}}, "structure": {"cell": {"a": 7.313, "b": 4.697, "c": 8.241}, "sites": [["Ca", "4c", 0.0186, 0.25, 0.1909], ["Pt", "4c", 0.2772, 0.25, 0.8986], ["Pb", "4c", 0.1718, 0.25, 0.5761]], "relaxed_in": "r²SCAN", "starting_structure": "a calculated one from the Materials Project"}, "ground_state": {"method": "r²SCAN", "program": "our DFT code", "energy_above_hull_meV_per_atom": 0, "magnetic_order": "none"}, "run_times": {"this_property": ["Our DFT code, r²SCAN single point with Bader charges (12 atoms, 320 k-points): 15 s on 16 vCPUs (AMD EPYC)."]}}